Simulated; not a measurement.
{"formula": "Zn2GeF6", "space_group": "P-31m", "property": "electronic permittivity and Born charges", "method": {"name": "HSE06 perturbation theory, with the ions held, on the structure from r²SCAN", "program": "dft", "known_error": "In our tests of HSE06 on 19 crystals without moments, the electronic permittivity was typically 2% from the measured one, and at worst 35% too low."}, "notes": ["The indices and the reflectance, at normal incidence, hold well below the gap and above the vibrations, and the polarisability is by Clausius and Mossotti's relation. A single permittivity is a mean over directions, and the single index and the reflectance follow from the mean electronic permittivity. The principal indices are listed lowest first, and the birefringence is their spread.", "Tensors have x along a and y in the plane of a and b, and a Born tensor is that of the atom at its site's listed position, with a row for each direction of the field.", "The remaining notes are on the crystal's structure and ground state.", "The gap of a halide in r²SCAN is typically 25 to 35% too narrow, by our tests."], "caution": "Some of these results are doubtful; see the notes after them.", "values": {"electronic_permittivity": 2.7, "refractive_index": 1.64, "principal_refractive_indices": [1.643, 1.645, 1.645], "birefringence": 0.002, "reflectance_below_the_gap": 0.059, "electronic_polarisability_Å3_per_formula_unit": 9.95, "electronic_permittivity_tensor": [[2.71, 0, 0], [0, 2.71, 0], [0, 0, 2.7]], "born_charges_e": [{"site": "Zn", "mean": 2.39, "tensor": [[2.45, 0, 0], [0, 2.45, 0], [0, 0, 2.27]]}, {"site": "Ge", "mean": 3.27, "tensor": [[3.22, 0, 0], [0, 3.22, 0], [0, 0, 3.38]]}, {"site": "F", "mean": -1.34, "tensor": [[-1.65, 0, 0.83], [0, -1.06, 0], [0.81, 0, -1.32]]}]}, "structure": {"cell": {"a": 5.279, "c": 4.768}, "sites": [["Zn", "2c", "1/3", "2/3", 0], ["Ge", "1b", 0, 0, 0.5], ["F", "6k", 0.351, 0, 0.2282]], "relaxed_in": "r²SCAN", "starting_structure": "a calculated one from the Alexandria database"}, "ground_state": {"method": "r²SCAN", "program": "dft", "energy_above_hull_meV_per_atom": 108, "magnetic_order": "none"}, "notes_on_the_results": {"notes": ["The structure's stability wasn't tested in HSE06. In r²SCAN a vibration at Γ is imaginary, at 111i cm⁻¹."]}, "run_times": {"this_property": ["HSE06 single point (9 atoms, 3×3×3 k-mesh): 8 s on 16 vCPUs (AMD EPYC).", "HSE06 DFPT permittivity and Born charges with their ground state (9 atoms, 3×3×3 k-mesh, further k-points of its own for the field's response): 16 s on 16 vCPUs (AMD EPYC).", "Together these used 6.4 vCPU-minutes."]}}